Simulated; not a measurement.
{"formula": "BiTiNbO6", "space_group": "P1", "property": "Raman spectrum", "method": {"name": "harmonic modes at Γ, from force constants, Born charges and Raman tensors by perturbation theory in r²SCAN, with Placzek's formula for a powder's areas at 532 nm and 300 K, off resonance", "program": "The DFT code, with our own scripts for the modes, their symmetries and their areas", "known_error": "In our tests on 40 insulators, half of 110 measured Raman lines were met within 1.4%, and nine in ten within 7%; the line of largest area was the one that is measured strongest in 8 of 10 crystals (whose spectra we took from memory), and no efficiency was set against a measured one."}, "notes": ["Strongest means of largest area. Widths aren't calculated, and a narrow line may stand taller.", "Only a few kinds of bond are examined in naming a mode's motion, so it may also stretch others.", "Polar modes are given at their transverse frequencies, with only the Raman area that is scattered within about 15 cm⁻¹ of those. Their longitudinal and oblique waves scatter at other frequencies, and are left out of the lines, the total and the shares.", "The vibrations are calculated without spin–orbit coupling, which can shift them with such heavy atoms.", "Stability away from Γ wasn't calculated.", "The remaining notes are on the crystal's structure and ground state.", "With spin–orbit coupling a gap in r²SCAN is usually too narrow, so it needn't be nearer the real one than the gap without."], "caution": "Some of these results are doubtful; see the notes after them.", "values": {"lines_allowed_by_symmetry": 51, "strongest_line_cm-1": 143, "strongest_line_percent_of_area": 15, "strongest_line_efficiency_1e-9_per_cm_per_sr": 620, "total_efficiency_1e-9_per_cm_per_sr": 4200, "lines": [{"frequency_cm-1": 67, "symmetry": "A", "area_percent_of_strongest": 5, "kinetic_energy_and_motion": "Bi 81%"}, {"frequency_cm-1": 75, "symmetry": "A", "area_percent_of_strongest": 9, "kinetic_energy_and_motion": "Bi 81%"}, {"frequency_cm-1": 75, "symmetry": "A", "area_percent_of_strongest": 6, "kinetic_energy_and_motion": "Bi 76%"}, {"frequency_cm-1": 103, "symmetry": "A", "area_percent_of_strongest": 35, "kinetic_energy_and_motion": "Bi 75%"}, {"frequency_cm-1": 116, "symmetry": "A", "area_percent_of_strongest": 8, "kinetic_energy_and_motion": "Bi 46%, O 28%, Nb 21%"}, {"frequency_cm-1": 128, "symmetry": "A", "area_percent_of_strongest": 18, "kinetic_energy_and_motion": "Bi 48%, O 36%"}, {"frequency_cm-1": 143, "symmetry": "A", "area_percent_of_strongest": 100, "kinetic_energy_and_motion": "Ti 46%, Nb 35%, O 18%"}, {"frequency_cm-1": 147, "symmetry": "A", "area_percent_of_strongest": 7, "kinetic_energy_and_motion": "O 49%, Nb 32%"}, {"frequency_cm-1": 153, "symmetry": "A", "area_percent_of_strongest": 17, "kinetic_energy_and_motion": "O 58%, Nb 21%, Ti 17%"}, {"frequency_cm-1": 172, "symmetry": "A", "area_percent_of_strongest": 5, "kinetic_energy_and_motion": "O 48%, Nb 44%"}, {"frequency_cm-1": 178, "symmetry": "A", "area_percent_of_strongest": 3, "kinetic_energy_and_motion": "O 66%, Nb 23%"}, {"frequency_cm-1": 187, "symmetry": "A", "area_percent_of_strongest": 7, "kinetic_energy_and_motion": "O 68%, Ti 16%"}, {"frequency_cm-1": 193, "symmetry": "A", "area_percent_of_strongest": 16, "kinetic_energy_and_motion": "O 87%"}, {"frequency_cm-1": 198, "symmetry": "A", "area_percent_of_strongest": 5, "kinetic_energy_and_motion": "O 80%"}, {"frequency_cm-1": 203, "symmetry": "A", "area_percent_of_strongest": 13, "kinetic_energy_and_motion": "O 68%, Ti 22%"}, {"frequency_cm-1": 211, "symmetry": "A", "area_percent_of_strongest": 5, "kinetic_energy_and_motion": "O 77%, Nb 17%"}, {"frequency_cm-1": 225, "symmetry": "A", "area_percent_of_strongest": 20, "kinetic_energy_and_motion": "O 80%, Ti 16%"}, {"frequency_cm-1": 233, "symmetry": "A", "area_percent_of_strongest": 9, "kinetic_energy_and_motion": "O 79%"}, {"frequency_cm-1": 246, "symmetry": "A", "area_percent_of_strongest": 9, "kinetic_energy_and_motion": "O 77%"}, {"frequency_cm-1": 257, "symmetry": "A", "area_percent_of_strongest": 16, "kinetic_energy_and_motion": "O 75%, Ti 17%"}, {"frequency_cm-1": 269, "symmetry": "A", "area_percent_of_strongest": 24, "kinetic_energy_and_motion": "O 81%"}, {"frequency_cm-1": 272, "symmetry": "A", "area_percent_of_strongest": 27, "kinetic_energy_and_motion": "O 76%, Nb 17%"}, {"frequency_cm-1": 285, "symmetry": "A", "area_percent_of_strongest": 12, "kinetic_energy_and_motion": "O 63%, Ti 25%"}, {"frequency_cm-1": 292, "symmetry": "A", "area_percent_of_strongest": 11, "kinetic_energy_and_motion": "O 62%, Nb 21%, Ti 16%"}, {"frequency_cm-1": 306, "symmetry": "A", "area_percent_of_strongest": 21, "kinetic_energy_and_motion": "O 70%, Ti 26%"}, {"frequency_cm-1": 327, "symmetry": "A", "area_percent_of_strongest": 28, "kinetic_energy_and_motion": "O 58%, Ti 22%, Nb 18%"}, {"frequency_cm-1": 342, "symmetry": "A", "area_percent_of_strongest": 7, "kinetic_energy_and_motion": "O 91%"}, {"frequency_cm-1": 348, "symmetry": "A", "area_percent_of_strongest": 13, "kinetic_energy_and_motion": "O 78%"}, {"frequency_cm-1": 364, "symmetry": "A", "area_percent_of_strongest": 5, "kinetic_energy_and_motion": "O 84%"}, {"frequency_cm-1": 374, "symmetry": "A", "area_percent_of_strongest": 6, "kinetic_energy_and_motion": "O 82%"}, {"frequency_cm-1": 381, "symmetry": "A", "area_percent_of_strongest": 5, "kinetic_energy_and_motion": "O 86%"}, {"frequency_cm-1": 388, "symmetry": "A", "area_percent_of_strongest": 3, "kinetic_energy_and_motion": "O 66%, Nb 30%"}, {"frequency_cm-1": 404, "symmetry": "A", "area_percent_of_strongest": 4, "kinetic_energy_and_motion": "O 53%, Ti 33%"}, {"frequency_cm-1": 419, "symmetry": "A", "area_percent_of_strongest": 2, "kinetic_energy_and_motion": "O 78%"}, {"frequency_cm-1": 440, "symmetry": "A", "area_percent_of_strongest": 1, "kinetic_energy_and_motion": "O 67%, Ti 18%; stretches Ti–O"}, {"frequency_cm-1": 449, "symmetry": "A", "area_percent_of_strongest": 2, "kinetic_energy_and_motion": "O 86%"}, {"frequency_cm-1": 458, "symmetry": "A", "area_percent_of_strongest": 3, "kinetic_energy_and_motion": "O 68%, Ti 26%"}, {"frequency_cm-1": 468, "symmetry": "A", "area_percent_of_strongest": 11, "kinetic_energy_and_motion": "O 95%"}, {"frequency_cm-1": 484, "symmetry": "A", "area_percent_of_strongest": 17, "kinetic_energy_and_motion": "O 89%"}, {"frequency_cm-1": 493, "symmetry": "A", "area_percent_of_strongest": 12, "kinetic_energy_and_motion": "O 83%, Ti 15%; stretches Nb–O"}, {"frequency_cm-1": 531, "symmetry": "A", "area_percent_of_strongest": 1, "kinetic_energy_and_motion": "O 91%; stretches Ti–O"}, {"frequency_cm-1": 545, "symmetry": "A", "area_percent_of_strongest": 2, "kinetic_energy_and_motion": "O 81%, Ti 17%; stretches Ti–O"}, {"frequency_cm-1": 608, "symmetry": "A", "area_percent_of_strongest": 8, "kinetic_energy_and_motion": "O 91%; stretches Nb–O and Ti–O"}, {"frequency_cm-1": 629, "symmetry": "A", "area_percent_of_strongest": 5, "kinetic_energy_and_motion": "O 82%; stretches Nb–O"}, {"frequency_cm-1": 638, "symmetry": "A", "area_percent_of_strongest": 20, "kinetic_energy_and_motion": "O 97%; stretches Nb–O"}, {"frequency_cm-1": 654, "symmetry": "A", "area_percent_of_strongest": 4, "kinetic_energy_and_motion": "O 87%; stretches Nb–O"}, {"frequency_cm-1": 680, "symmetry": "A", "area_percent_of_strongest": 23, "kinetic_energy_and_motion": "O 85%; stretches Nb–O"}, {"frequency_cm-1": 707, "symmetry": "A", "area_percent_of_strongest": 2, "kinetic_energy_and_motion": "O 94%; stretches Ti–O"}, {"frequency_cm-1": 772, "symmetry": "A", "area_percent_of_strongest": 19, "kinetic_energy_and_motion": "O 95%; stretches Ti–O"}, {"frequency_cm-1": 781, "symmetry": "A", "area_percent_of_strongest": 56, "kinetic_energy_and_motion": "O 93%; stretches Nb–O"}, {"frequency_cm-1": 853, "symmetry": "A", "area_percent_of_strongest": "<1", "kinetic_energy_and_motion": "O 98%; stretches Nb–O"}], "optical_modes_by_where_symmetry_allows_them": {"Raman and infrared": "51A"}, "mean_electronic_permittivity": 5.48}, "structure": {"cell": {"a": 5.286, "b": 6.944, "c": 7.569, "alpha": 67.96, "beta": 69.97, "gamma": 81.75}, "sites": [["Bi", "1a", 0, 0, 0], ["Bi", "1a", 0.4645, 0.9902, 0.5027], ["Ti", "1a", 0.0103, 0.3565, 0.2367], ["Ti", "1a", 0.5243, 0.3655, 0.7208], ["Nb", "1a", 0.4336, 0.5996, 0.2819], ["Nb", "1a", 0.9295, 0.5887, 0.7968], ["O", "1a", 0.0111, 0.849, 0.7804], ["O", "1a", 0.1565, 0.6586, 0.1667], ["O", "1a", 0.1975, 0.3765, 0.9472], ["O", "1a", 0.2458, 0.5778, 0.5661], ["O", "1a", 0.2853, 0.2934, 0.3489], ["O", "1a", 0.4188, 0.1124, 0.739], ["O", "1a", 0.5664, 0.8641, 0.188], ["O", "1a", 0.6477, 0.6586, 0.6898], ["O", "1a", 0.7082, 0.4281, 0.4384], ["O", "1a", 0.7355, 0.5167, 0.0835], ["O", "1a", 0.7966, 0.2865, 0.8293], ["O", "1a", 0.8782, 0.0978, 0.3176]], "relaxed_in": "r²SCAN", "starting_structure": "a calculated one from the Materials Project"}, "ground_state": {"method": "r²SCAN", "program": "dft", "energy_above_hull_meV_per_atom": 10, "magnetic_order": "none"}, "notes_on_the_results": {"notes": ["In the vibration at 143 cm⁻¹, with the largest move of an atom taken as 0.1 Å, the first-order changes of length include −0.08 to +0.10 Å for Ti–O (1.82 to 2.15 Å long, and changing most at 2.03), −0.05 to +0.04 Å for Nb–O (1.85 to 2.21 Å long, and changing most at 1.97) and −0.02 to +0.05 Å for Bi–O (2.18 to 2.61 Å long, and changing most at 2.61).", "For the three strongest lines, the sites with at least 15% of the kinetic energy are: Ti1 (26%), Nb1 (22%) and Ti2 (20%) in the A line at 143 cm⁻¹; O7 (23%) and O1 (20%) in the A line at 781 cm⁻¹; Bi2 (43%) and Bi1 (32%) in the A line at 103 cm⁻¹. An element's sites are numbered in the structure's order.", "With a least direct gap of only 2.91 eV in r²SCAN, the Raman strengths are rough, and in our test a gap of 1.2 eV gave ZnO the wrong strongest line. They grow fast as a gap narrows, so any error in the gap shows in them, and a laser of 2.33 eV that is near the real gap, or above it, gives other strengths, by resonance.", "The remaining notes are on the crystal's structure and ground state.", "Without spin–orbit coupling, a wide gap in r²SCAN of an oxide of Bi is typically within about 10% of the measured edge of absorption."]}, "run_times": {"this_property": ["r²SCAN DFPT Γ-point phonons, permittivity and Born charges with their ground state (18 atoms, 72 k-points, further k-points of its own for the field's response): 7 s on one H100 GPU.", "r²SCAN DFPT Raman tensors and χ⁽²⁾ with their ground state (18 atoms, 60 k-points, further k-points of its own for the field's response): 5.6 min on 16 vCPUs (Intel Xeon).", "Together these used 89 vCPU-minutes and 7 s of an H100."]}}